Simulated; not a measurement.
{"formula": "CaTa2Ru3", "space_group": "P4/mmm", "property": "orbital make-up of the electronic states", "method": {"name": "r²SCAN, with Löwdin's projections of the states", "program": "our DFT code", "known_error": "In our tests on 61 crystals, our DFT code and VASP agreed within 0.05 eV on a centre and 1 point on a share nine times in ten, but another choice of orbitals often changes a share by 10 to 60% of itself, and typically moves a centre by 0.1 eV, or by 0.3 for an early metal's d and 0.7 for a metal's p."}, "notes": ["Our DFT code projects the states on free atoms' orbitals, made orthogonal by Löwdin's method, and our own script averages over energy, so counts and shares are approximate.", "A shell's centre is the mean energy of the middle 80% of its filled states, over all its element's atoms, and its marks are the means around their 10% and 90% points. Its count includes its share of the bonds, so a formally empty shell has one too.", "Energies are from the Fermi level, and states are counted down to −12 eV, or −17 for Ta 5d. A shell may have gaps between its marks, so its centre is a mean and needn't be a level. Weight in a distant band can pull a mark far out, and the centre too.", "Densities of states are of both spins, and are converged to about 5%, except beside narrow peaks and in dips. Those at the Fermi level are averaged over about 0.1 eV, so beside a steep edge they take in its tail.", "The rest of the states lies in shells that aren't named, such as most elements' outer s, or in no orbital, as between the atoms. Most metals' empty p shells aren't projected on, so their neighbours' counts and shares take in part of that weight.", "The empty d shell of Ca is projected on for the shares, and not for the counts.", "The d shell of Ca is wide enough to take in part of the neighbours' states, so its weight at the Fermi level can be too high.", "These states are calculated without spin–orbit coupling, which would split Ta 5d."], "values": {"filled_shells": {"Ta 5d": {"electrons_per_atom": 3.7, "centre_eV": -3.65, "lower_mark_eV": -5.4, "upper_mark_eV": -1.5}, "Ru 4d": {"electrons_per_atom": 7.5, "centre_eV": -2.99, "lower_mark_eV": -4.9, "upper_mark_eV": -1.4}}, "states_at_the_fermi_level_per_eV_per_atom": 0.28, "mean_states_per_eV_per_atom_in_ranges_from_the_fermi_level": {"−1.5 to 0 eV": 0.51, "−0.3 to 0 eV": 0.18, "0 to 0.3 eV": 0.61, "0 to 1.5 eV": 0.96}, "shares_at_the_fermi_level_percent": {"Ru 4d": 56, "Ta 5d": 26, "Ca 3d": 8, "the rest": 10}, "states_at_the_fermi_level_per_eV_per_atom_of_its_element": {"Ca 3d": 0.13, "Ta 5d": 0.22, "Ru 4d": 0.31}}, "structure": {"cell": {"a": 3.18, "c": 10.176}, "sites": [["Ca", "1a", 0, 0, 0], ["Ta", "2g", 0, 0, 0.3382], ["Ru", "1d", 0.5, 0.5, 0.5], ["Ru", "2h", 0.5, 0.5, 0.2066]], "relaxed_in": "r²SCAN", "starting_structure": "a calculated one from the Alexandria database"}, "ground_state": {"method": "r²SCAN", "program": "our DFT code", "energy_above_hull_meV_per_atom": 0, "magnetic_order": "none"}, "notes_on_the_results": {"notes": ["Within 1.5 eV of the Fermi level the density of states, per eV and atom and averaged over about 0.1 eV, is highest (1.57) at +0.65 eV. It stays above half of that from +0.23 to +1.28 eV. Within 1.5 eV of the Fermi level it is lowest (0.19) at −0.20 eV."]}, "run_times": {"this_property": ["Our DFT code, r²SCAN single point with density of states, 2 runs (6 atoms, 484 k-points, 3,087-point k-mesh for the density of states): 31 to 33 s each on 4 vCPUs (AMD EPYC).", "Of these, the runs added for the analysis of the shells (methods run: r²SCAN) used 2.1 vCPU-minutes.", "Of these, the runs added for the analysis of the Fermi level (methods run: r²SCAN) used 2.2 vCPU-minutes.", "A calculation may also rest on runs that weren't added for it."]}}